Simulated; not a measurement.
{"formula": "NaVF4", "space_group": "P2_1/c", "property": "band gap and magnetic moments under pressure", "method": {"name": "r²SCAN+U (U = 1 eV on V), from cells of slightly less and more volume with the shape and atoms relaxed, at 0 K", "program": "dft", "known_error": "In our tests of r²SCAN on nine mostly stiff crystals without moments, the gap's dE/d ln V was on average 1.0 eV from the measured one and its dE/dP 7 meV per GPa, though a soft crystal's error per GPa can be many times that, and those tests say nothing of a magnet's slopes."}, "notes": ["The remaining notes are on the crystal's structure and ground state.", "In our tests on five chlorides and bromides, the gap in r²SCAN with a U was up to 1.5 eV too narrow. We have tested no fluoride, whose gap may be several eV too narrow.", "r²SCAN+U can choose the wrong magnetic order, or give one to a crystal that really has none."], "caution": "Some of these results are doubtful; see the notes after them.", "values": {"gap_slope_with_pressure_meV_per_GPa": 12.5, "gap_slope_with_log_volume_eV": -0.57, "least_direct_gap_slope_with_log_volume_eV": -0.61, "log_moment_slope_with_log_volume": 0.02, "hydrostatic_bulk_modulus_GPa": 45.3}, "structure": {"cell": {"a": 7.836, "b": 5.285, "c": 7.549, "beta": 100.88}, "sites": [["Na", "4e", 0.1413, 0.216, 0.3839], ["V", "4e", 0.3281, 0.7421, 0.1978], ["F", "4e", 0.1254, 0.545, 0.1887], ["F", "4e", 0.1931, 0.0243, 0.1178], ["F", "4e", 0.3271, 0.6274, 0.9464], ["F", "4e", 0.4572, 0.066, 0.7969]], "relaxed_in": "r²SCAN+U (U = 1 eV on V)", "starting_structure": "a calculated one from the Materials Project"}, "ground_state": {"method": "r²SCAN+U", "program": "dft", "energy_above_hull_meV_per_atom": 0, "band_gap_eV": 1.66, "magnetic_order": "antiferromagnetic"}, "notes_on_the_results": {"notes": ["With 2% less and more volume (steps of 0.02 in ln V), and the shape and atoms relaxed, in the same magnetic order, the pressure changes by +0.94 and −0.87 GPa, which is a bulk modulus of 45.3 GPa. Each 1% of volume changes a by 0.58%, b by 0.26% and c by 0.25%, and the angles too.", "The r²SCAN+U gap changes by +12 meV when squeezed and by −11 meV when stretched, so dE/d ln V is −0.57 eV and dE/dP is 12.5 meV per GPa.", "The least direct gap changes by +13 meV when squeezed and by −12 meV when stretched, so its dE/d ln V is −0.61 eV and its dE/dP is 13.6 meV per GPa.", "The integral of the spin density's size, which is 0.34 μB per atom, changes by −0.05% when squeezed and by +0.05% when stretched, so d ln m/d ln V is 0.02.", "A slope of under 1 eV in the volume is within the method's error, so even its sign is unsure."]}, "run_times": {"this_property": ["r²SCAN+U relaxation in a fixed cell, 7 runs (24 atoms, 120 k-points, spin-polarised): from 75 s (2 steps) to 3.3 min (5 steps) on 16 vCPUs, summing to 16 min.", "r²SCAN+U single point with band energies, 3 runs (24 atoms, 120 k-points, bands at 51 k-points, spin-polarised): 56 to 99 s each on 16 vCPUs, summing to 3.6 min.", "Together these used 5.2 vCPU-hours."]}}